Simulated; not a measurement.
{"formula": "CsWF7", "space_group": "Pa-3", "property": "spin–orbit splittings at the band edges", "method": {"name": "r²SCAN with spin–orbit coupling", "program": "dft", "known_error": "In our tests on 11 semiconductors with no atom heavier than tellurium, r²SCAN's split-off energies were typically 5% under the measured ones (in Carrier and Wei, arXiv:cond-mat/0403409), while its gaps are usually too narrow, and its spin splittings have had only one test against measurement (Sakano et al., arXiv:1205.3005)."}, "notes": ["The bands, and so the gap, were made self-consistent with spin–orbit coupling, with no atom moved.", "The crystal has an inversion, which with time reversal keeps every level twofold, so no band's spins are split.", "The remaining notes are on the crystal's structure and ground state.", "The gap of a halide in r²SCAN is typically 25 to 35% too narrow, by our tests."], "structure": {"cell": {"a": 10.633}, "sites": [["Cs", "4a", 0, 0, 0], ["Cs", "4b", 0.5, 0.5, 0.5], ["W", "8c", 0.223, 0.223, 0.223], ["F", "8c", 0.3251, 0.3251, 0.3251], ["F", "24d", 0.0685, 0.1364, 0.2552], ["F", "24d", 0.1162, 0.1441, 0.7683]], "relaxed_in": "r²SCAN", "starting_structure": "a calculated one from the Materials Project"}, "values": {"r²SCAN_gap_without_the_coupling_eV": 4.98, "r²SCAN_gap_with_the_coupling_eV": 4.88, "valence_top_at": "R", "conduction_bottom_at": "Γ", "valence_spin_splitting_meV": 0, "valence_spin_splitting_coefficient_α_eV_Å": 0, "conduction_spin_splitting_meV": 0, "conduction_spin_splitting_coefficient_α_eV_Å": 0}, "ground_state": {"method": "r²SCAN", "program": "dft", "energy_above_hull_meV_per_atom": 0, "magnetic_order": "none"}, "notes_on_the_results": {"notes": ["Without the coupling, the conduction edge at Γ is a threefold level. With it, the second pair of levels there lies under 1 meV higher than the first, and the third 36 meV higher. The closest fit to one threefold level has a split-off energy of 36 meV, with the reverse of the coupling's sign in p orbitals. That doesn't count as a value, since without the coupling another level lies only 20 meV beyond it, and may be among those pairs.", "Without the coupling, the valence edge isn't a threefold level that lies clear of the other bands, so it gets no split-off energy."]}, "run_times": {"this_property": ["r²SCAN+SOC single point with band energies (72 atoms, 3×3×3 k-mesh, with a search for the band edges over many further k-points): 1.7 min on 16 vCPUs (Intel Xeon)."]}}